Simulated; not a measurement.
{"material": "amorphous SiO₂/largely crystalline HfO₂ with an oxide layer of Tb", "family": "dipole layers between amorphous silica and largely crystalline hafnia", "design": {"dopant": "Tb", "codopant": null, "share": 50}, "added_cations_1e14_per_cm2": {"Tb": 7.26}, "method": "Learned potentials made this structure. NEP89 quenched the two films, and PET-MAD relaxed them, and then, with every mass set to 25 u, melted the middle of the stack at 5000 K, held it at 3200 K for 4.5 ps, cooled it to 1400 K in 9 ps and then to 100 K, and relaxed it. r²SCAN in our DFT code at 500 eV (PAW, Γ point, dipole correction) then relaxed it for up to 12 steps, towards 0.12 eV/Å. Atoms tagged 0 stayed where the potentials put them, and those tagged 2 moved as one body. The undoped stacks' and crystalline oxides' values were calculated beforehand in our DFT code, with the same PAW files. A threshold shift is the vacuum step of a blank, which is the same stack with a layer of HfO₂, less this stack's. The learned potential is poor for open 4f shells, so it melted Y in place of Tb, and only the DFT relaxation tells the two apart. There Tb is trivalent, with its 4f electrons held in the core, so their levels are left out of the gap.", "check_against_measurements": "This method missed its check: for six elements, differences between mean shifts were 0.32 V off, where 0.25 was allowed and predicting no change gives 0.44. That supports a large change's direction, and not its size. The other quantities are unchecked. No measured shift was compared for Tb.", "limits": "There is no silicon channel, gate metal or fixed charge, and the layer was put at the interface by hand. The potentials have no explicit long-range electrostatics. PET-MAD's energies favour large dipoles more than r²SCAN's do, so it probably exaggerates differences between layers. The slab's free faces can set its gap. The melt's height is fixed by an assumed volume for each oxide, which the added thickness mostly repeats.", "note": "This is one small glass. Its step scatters from glass to glass by 0.6 to 1.2 V, depending on the layer, so only the mean of many is a prediction. A state's shares are as our DFT code divides it among the atoms, and another division would give other shares.", "caution": "Some of these results are doubtful; see the notes after them.", "zero_of_the_shifts": "The blank only adds HfO₂ to HfO₂, which should shift nothing, yet its vacuum step lies 0.26 ± 0.05 V from that of the stack with no layer, for an unknown cause. So the zero of these shifts is unsure by about that much, and those from the blank were mostly more negative than the measured ones.", "threshold_shift_of_all_cells_V": {"mean": -0.387, "standard_error": 0.08, "cells": 128, "mean_from_the_stack_with_no_layer": -0.123}, "r2SCAN": {"vacuum_step_hafnia_less_silica_eV": 0.188, "slab_gap_eV": 3.08, "highest_filled_state_shares": {"O": 0.94, "Si": 0.0, "Hf": 0.05, "Tb": 0.01}, "lowest_empty_state_shares": {"O": 0.53, "Si": 0.44, "Hf": 0.0, "Tb": 0.03}, "threshold_shift_V": -1.815, "largest_force_left_eV_per_angstrom": 0.117, "dopants": {"Tb": {"effective_coordination_number": 5.51, "oxygen_bond_angstrom": 2.284, "share_of_its_oxygens_on_Si": 0.45, "share_of_its_oxygens_on_Hf": 0.67}}, "Si_O_Si_bridges": 40, "oxygens_on_one_Si": 16, "O_O_bonds": 0}, "structure_from_the_learned_potentials": {"cell_angstrom": [10.5, 10.5, 29.0], "elements": "O O O Si O Si Si Si O O O O O O Si O Si Si O O O O O O Si O Si O O Si Si Si O Si O O O Si Si O O O O O O O O Si O O O Si O Si O O O O O O Si O Si O Si O Si O Si O Si O O O O O O O Hf O O O O O O Hf Hf Hf O Hf O Hf O O Hf O O O O O O O O O O Hf O O Hf O O O O Hf O Hf Hf O O O O Hf O Hf O O Hf O O O Hf Hf O O Hf Hf Hf Hf O Hf Hf O O Hf Tb O O O Tb Tb Tb O Tb Tb O O O O Tb O O O Tb O", "tags": "10100011111111100111100011000101010111110011101110101110000000100111000011211211212212221111122212121121122211221111222221211221111121222221222111111111111111111111", "positions_angstrom": [[7.191, 2.984, 13.843], [4.009, 0.845, 5.664], [1.501, 6.199, 11.353], [4.506, 9.771, 5.779], [3.148, 3.468, 6.131], [2.521, 4.906, 6.728], [4.623, 5.936, 8.981], [9.19, 2.957, 9.138], [7.376, 9.811, 14.312], [2.772, 5.235, 13.491], [8.755, 7.747, 13.156], [8.154, 5.401, 13.913], [3.811, 6.416, 10.255], [10.21, 3.818, 16.191], [10.456, 9.901, 11.879], [4.399, 2.02, 8.024], [7.486, 9.611, 5.97], [4.378, 1.503, 9.564], [9.806, 7.0, 15.494], [1.475, 3.524, 11.896], [8.294, 5.979, 18.243], [7.993, 0.663, 5.829], [10.472, 0.589, 6.213], [8.596, 8.468, 5.556], [7.836, 9.076, 12.919], [6.608, 4.524, 11.778], [9.773, 7.464, 6.112], [3.448, 8.718, 5.068], [9.188, 4.302, 8.241], [3.771, 0.186, 14.92], [3.411, 1.947, 6.726], [6.895, 4.516, 13.41], [0.634, 7.739, 5.222], [1.483, 5.094, 12.535], [2.069, 1.305, 7.385], [4.614, 0.218, 16.331], [1.682, 7.809, 9.334], [6.484, 2.424, 16.893], [2.494, 7.295, 10.671], [0.153, 2.714, 9.827], [2.666, 6.396, 6.02], [0.243, 10.16, 8.609], [2.16, 7.442, 15.458], [5.355, 2.481, 10.452], [0.182, 5.588, 13.473], [9.349, 5.873, 6.039], [5.06, 10.433, 9.681], [9.346, 6.469, 14.009], [8.887, 10.294, 12.378], [8.902, 1.745, 8.107], [0.692, 0.856, 11.542], [9.834, 4.478, 6.753], [5.765, 4.82, 9.294], [1.321, 2.214, 10.877], [2.843, 1.715, 10.268], [1.863, 9.152, 6.908], [10.144, 7.732, 7.689], [6.03, 9.548, 5.197], [9.42, 3.087, 5.947], [0.948, 4.583, 6.902], [9.185, 1.55, 6.507], [3.348, 5.159, 8.085], [6.407, 3.752, 10.389], [7.209, 9.273, 7.533], [2.166, 7.961, 5.793], [10.212, 8.859, 10.595], [0.27, 8.572, 9.05], [7.881, 3.125, 10.07], [1.078, 0.036, 7.269], [4.611, 9.432, 7.376], [5.838, 8.989, 8.331], [5.655, 7.423, 8.72], [2.047, 0.998, 17.899], [10.108, 0.846, 15.826], [1.648, 4.069, 23.88], [5.186, 3.206, 16.329], [5.628, 0.535, 20.342], [4.087, 0.56, 23.93], [6.448, 9.56, 16.199], [0.448, 8.992, 17.835], [1.683, 2.322, 21.923], [6.516, 8.923, 12.036], [1.647, 0.569, 23.876], [6.9, 7.563, 23.881], [0.362, 0.488, 20.15], [5.524, 4.063, 22.407], [0.276, 4.066, 22.404], [8.193, 5.812, 23.504], [0.648, 4.042, 20.231], [7.042, 2.383, 19.87], [2.875, 0.528, 20.247], [1.449, 5.798, 19.695], [5.646, 5.486, 18.236], [4.09, 4.062, 23.931], [5.524, 0.561, 22.408], [9.337, 0.565, 23.932], [3.661, 2.62, 19.12], [1.685, 9.314, 21.922], [2.212, 0.401, 15.289], [9.34, 4.064, 23.93], [4.266, 1.238, 13.744], [3.307, 9.087, 18.689], [9.656, 2.317, 22.114], [7.12, 1.167, 16.09], [8.328, 9.123, 16.82], [8.191, 9.312, 23.506], [9.661, 9.317, 22.117], [4.408, 2.312, 22.117], [7.054, 9.429, 19.872], [10.369, 2.309, 18.321], [6.934, 5.814, 21.921], [9.659, 5.814, 22.111], [3.25, 5.925, 19.026], [1.122, 2.148, 16.434], [6.006, 7.519, 20.142], [9.494, 4.152, 18.035], [8.19, 2.314, 23.507], [4.409, 9.311, 22.114], [6.936, 9.308, 21.923], [6.899, 4.066, 23.877], [1.649, 7.563, 23.874], [4.182, 0.569, 18.703], [1.685, 5.811, 21.918], [9.386, 7.582, 17.68], [8.694, 8.495, 19.328], [4.41, 5.812, 22.114], [0.273, 0.567, 22.407], [7.729, 3.274, 17.453], [2.12, 3.212, 15.138], [5.77, 3.998, 20.33], [1.631, 9.446, 19.712], [1.676, 2.209, 19.594], [9.341, 7.562, 23.927], [5.88, 1.825, 18.276], [0.276, 7.563, 22.402], [5.528, 7.561, 22.407], [2.94, 5.811, 23.503], [2.939, 2.313, 23.506], [4.089, 7.561, 23.931], [6.936, 5.582, 19.741], [2.941, 9.31, 23.505], [6.933, 2.312, 21.924], [6.896, 0.562, 23.877], [4.009, 4.267, 17.904], [8.456, 1.324, 14.408], [8.32, 3.957, 19.87], [5.52, 7.819, 16.124], [0.637, 9.275, 13.167], [4.704, 7.498, 18.18], [4.104, 6.928, 14.651], [1.392, 5.337, 15.875], [4.124, 9.247, 14.179], [9.587, 0.255, 18.082], [0.908, 9.138, 15.298], [5.906, 9.511, 18.22], [3.078, 8.5, 11.539], [8.101, 0.685, 19.58], [1.935, 3.823, 17.794], [4.591, 9.878, 12.104], [5.53, 5.15, 14.006], [0.806, 7.604, 20.274], [3.63, 5.325, 16.198], [4.089, 3.48, 14.399], [0.312, 5.962, 17.989]]}, "structure_after_r2SCAN": {"cell_angstrom": [10.5, 10.5, 29.0], "elements": "O O O Si O Si Si Si O O O O O O Si O Si Si O O O O O O Si O Si O O Si Si Si O Si O O O Si Si O O O O O O O O Si O O O Si O Si O O O O O O Si O Si O Si O Si O Si O Si O O O O O O O Hf O O O O O O Hf Hf Hf O Hf O Hf O O Hf O O O O O O O O O O Hf O O Hf O O O O Hf O Hf Hf O O O O Hf O Hf O O Hf O O O Hf Hf O O Hf Hf Hf Hf O Hf Hf O O Hf Tb O O O Tb Tb Tb O Tb Tb O O O O Tb O O O Tb O", "tags": "10100011111111100111100011000101010111110011101110101110000000100111000011211211212212221111122212121121122211221111222221211221111121222221222111111111111111111111", "positions_angstrom": [[6.984, 2.564, 13.471], [4.009, 0.845, 5.664], [1.476, 5.918, 11.121], [4.506, 9.771, 5.779], [3.148, 3.468, 6.131], [2.521, 4.906, 6.728], [4.67, 5.915, 8.953], [9.193, 2.937, 9.131], [7.074, 9.264, 13.924], [2.452, 4.884, 13.364], [8.627, 7.301, 12.825], [7.883, 5.038, 13.85], [3.852, 6.32, 10.248], [9.91, 3.064, 15.682], [10.402, 9.613, 11.798], [4.399, 2.02, 8.024], [7.486, 9.611, 5.97], [4.403, 1.363, 9.511], [9.728, 6.454, 15.147], [1.516, 3.205, 11.722], [7.932, 5.232, 17.869], [7.993, 0.663, 5.829], [10.472, 0.589, 6.213], [8.596, 8.468, 5.556], [7.758, 8.66, 12.578], [6.511, 4.465, 11.648], [9.773, 7.464, 6.112], [3.448, 8.718, 5.068], [9.188, 4.302, 8.241], [3.579, -0.366, 14.695], [3.411, 1.947, 6.726], [6.682, 4.129, 13.253], [0.634, 7.739, 5.222], [1.303, 4.774, 12.261], [2.069, 1.305, 7.385], [4.283, -0.421, 16.164], [1.708, 7.754, 9.264], [6.105, 1.732, 16.474], [2.456, 7.115, 10.59], [0.147, 2.551, 9.757], [2.666, 6.396, 6.02], [0.243, 10.16, 8.609], [2.062, 6.917, 15.406], [5.336, 2.382, 10.386], [-0.143, 5.103, 12.978], [9.349, 5.873, 6.039], [5.168, 10.314, 9.569], [9.146, 6.009, 13.688], [8.828, 9.958, 12.283], [8.902, 1.745, 8.107], [0.642, 0.566, 11.424], [9.834, 4.478, 6.753], [5.779, 4.744, 9.165], [1.3, 1.901, 10.751], [2.846, 1.422, 10.178], [1.863, 9.152, 6.908], [10.144, 7.732, 7.689], [6.03, 9.548, 5.197], [9.42, 3.087, 5.947], [0.948, 4.583, 6.902], [9.185, 1.55, 6.507], [3.348, 5.159, 8.085], [6.372, 3.669, 10.283], [7.209, 9.273, 7.533], [2.166, 7.961, 5.793], [10.116, 8.662, 10.464], [0.293, 8.533, 8.997], [7.87, 3.071, 10.032], [1.078, 0.036, 7.269], [4.611, 9.432, 7.376], [5.838, 8.989, 8.331], [5.655, 7.423, 8.72], [1.562, 0.186, 17.547], [9.844, 0.132, 15.525], [1.277, 3.204, 23.528], [4.739, 2.414, 15.955], [5.27, -0.288, 19.972], [3.716, -0.306, 23.578], [6.135, 8.835, 15.835], [0.122, 8.21, 17.536], [1.312, 1.457, 21.571], [6.593, 8.572, 11.489], [1.276, -0.296, 23.524], [6.528, 6.698, 23.529], [-0.007, -0.336, 19.794], [5.153, 3.198, 22.055], [-0.095, 3.2, 22.052], [7.822, 4.947, 23.152], [0.338, 3.19, 19.908], [6.688, 1.523, 19.582], [2.502, -0.288, 19.89], [1.074, 4.947, 19.337], [5.318, 4.644, 17.879], [3.718, 3.196, 23.579], [5.153, -0.304, 22.056], [8.966, -0.301, 23.58], [3.271, 1.776, 18.732], [1.314, 8.448, 21.57], [2.006, -0.175, 14.936], [8.969, 3.198, 23.578], [4.113, 0.685, 13.53], [2.974, 8.302, 18.353], [9.285, 1.451, 21.762], [6.719, 0.433, 15.724], [8.009, 8.375, 16.446], [7.82, 8.446, 23.154], [9.29, 8.452, 21.765], [4.037, 1.446, 21.765], [6.696, 8.585, 19.509], [9.991, 1.637, 17.912], [6.563, 4.949, 21.569], [9.288, 4.949, 21.759], [2.892, 5.085, 18.711], [0.852, 1.491, 16.058], [5.648, 6.678, 19.754], [9.041, 3.403, 17.468], [7.819, 1.448, 23.155], [4.038, 8.445, 21.762], [6.564, 8.443, 21.572], [6.528, 3.2, 23.525], [1.278, 6.697, 23.522], [3.859, -0.227, 18.371], [1.314, 4.945, 21.566], [9.049, 6.835, 17.35], [8.356, 7.703, 18.987], [4.038, 4.946, 21.762], [-0.098, -0.298, 22.055], [7.387, 2.683, 16.58], [1.806, 2.608, 14.728], [5.418, 3.165, 19.988], [1.29, 8.61, 19.368], [1.285, 1.365, 19.265], [8.97, 6.697, 23.575], [5.612, 1.203, 17.924], [-0.095, 6.698, 22.05], [5.156, 6.696, 22.055], [2.569, 4.946, 23.151], [2.568, 1.448, 23.154], [3.718, 6.696, 23.579], [6.571, 4.755, 19.365], [2.57, 8.445, 23.153], [6.562, 1.447, 21.572], [6.525, -0.303, 23.525], [3.672, 3.457, 17.578], [8.208, 0.896, 14.228], [7.909, 3.07, 19.27], [5.352, 7.035, 15.828], [0.56, 8.825, 12.986], [4.318, 6.673, 17.77], [3.866, 6.397, 14.364], [1.158, 4.702, 15.589], [4.189, 8.726, 14.035], [9.297, -0.475, 17.75], [0.69, 8.537, 15.159], [5.578, 8.73, 17.855], [2.983, 8.285, 11.53], [7.735, -0.147, 19.211], [1.626, 3.075, 17.353], [4.684, 9.506, 11.992], [5.254, 4.616, 13.812], [0.438, 6.749, 19.908], [3.372, 4.657, 15.923], [3.777, 2.947, 14.047], [-0.057, 5.151, 17.604]]}, "notes_on_the_results": {"known_limit": "Where our DFT code holds a lanthanide's 4f shell in the core, it uses pslibrary's PAW files with an added f projector. That projector was set by agreement with VASP, so a repeat in VASP isn't wholly independent. "}, "run_times": ["melt and quench of 2 cells with the learned potential PET-MAD, 64 runs (164 atoms): 2,140 to 5,360 s each on 4 vCPUs (AMD EPYC, Intel Xeon).", "r²SCAN relaxation in our DFT code, 128 runs (164 atoms): 125 to 1,209 s each on 16 vCPUs (AMD EPYC, Intel Xeon).", "HSE06 single point in our DFT code, 4 runs (164 atoms): 485 to 1,834 s each on 16 vCPUs (AMD EPYC, Intel Xeon)."]}